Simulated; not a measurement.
{"film": "amorphous In–Al–Zn oxide (In:Al:Zn = 3:1:2)", "defect": "one added H", "series": "Added H atoms in amorphous In–Al–Zn oxide (In:Al:Zn = 3:1:2), from site to site", "method": "Plane-wave PAW DFT in our DFT code, at the one k-point (¼, ¼, ¼) and at the film's own fixed lattice. r²SCAN found the structures, with the middle of a smooth cutoff at 330 eV in the searches and then at 540 eV. HSE06, DD-PBE0 and HISS are single points at those structures, at 510 eV. DD-PBE0 has 1/ε∞ = 0.274 of exact exchange, by the film's calculated ε∞, and HISS is a double range-separated hybrid. An even number of electrons was relaxed without spin, and then tested for a lower magnetic state in r²SCAN, but in the hybrids only at saddles with a narrow gap. \"HSE06, relaxed\" is no single point, but has each structure converged again in HSE06. At each charge DFT relaxed starting structures about the site, and for a full shell that stayed there a learned potential proposed more. The lowest form at the site was taken, which needn't be the lowest in the cell. Where hops were searched, it then settled, step by step, into any lower minimum that it reaches with its electrons kept, either over less than 0.2 eV or, if that minimum is no hop away, by a way no higher than its lowest hop. Values are for the settled form unless they say otherwise. H was searched throughout one sphere, of radius 3.5 Å about an O, so its forms lie at different places. At +1 it's a hydroxyl. At −1 it was searched as H⁻ on metal, and separately as a hydroxyl beside two electrons that metals trap within 4.2 Å of the H, and a level takes the lower of those in each method unless it says otherwise. That second search mostly began by drawing two metals together as the O between them made way, or by making room for a lone pair on any Sn, Sb or Ge. It had no learned potential, hops or settling, so how fast its form arises is unknown, and charge 0 wasn't started from it. A formation energy has the Fermi level at the conduction edge, counts O from ½O₂ and H from ½H₂ at rest, and has Kumagai and Oba's correction for a charge's images. A level (q/q′) is the Fermi level at which those charges tie. Levels are counted from the same method's conduction edge in the perfect cell, with its atoms at rest, so a negative one is in the gap and a positive one in the band. That edge is at Γ, from a 2×2×2 mesh. Electrons that spread over more than a quarter of the atoms are the band's, and give no value. Atoms' shares and charges, lengths and harmonic wavenumbers are r²SCAN's. A free energy adds the ideal gas and three modes for each atom that comes or goes, and no other change in the film's vibrations or edges. To see whether the glass itself had relaxed, each full shell's form was undone, with any missing O put back in the best of up to 25 holes. A form one hop away wasn't, and may include such a gain. It's the end of one of the lowest few hops, and others may end lower. A metal counts as bonded to O and to H within 2.65 and 2.45 Å for In, 2.35 and 2.2 Å for Al and 2.5 and 2.25 Å for Zn. A bond to O is broken or made if it passes that by 0.15 Å on both sides. Coordinates are in Å from the O, the vacant site, the H or the middle of two H.", "film's_making": "The film is modelled by 6 cubic and periodic cells of 154 atoms, with no surface and no hydrogen of their own. They're fully oxidised (In at +3, Al at +3, Zn at +2), so no cation dopes them, and they have no carriers. A learned potential cooled each from a melt, at 30 K/ps from 1,900 to 700 K, at no pressure. Its cations began mixed at random, and cells so small can't show whether they would separate. r²SCAN relaxed the cells to zero pressure, though a cube keeps a shear stress, mostly of 1 to 2 GPa, and aged them: it put a vacancy (neutral, and +2) or a proton at each O, or a hydride beside each metal atom, relaxed, undid that and relaxed again, and kept forms that were over 0.04 eV lower with no O–O or metal–metal bond. A wider search can still find lower ones. A sputtered or ALD film isn't made so, and its structure may differ.", "known_errors": "A random sample of defects was repeated, across some tens of amorphous oxides of In or Sn with various other cations. At the same structures, 34 r²SCAN levels differed in VASP by 0.03 eV, and 70 formation energies by 0.05 (root mean squares; 2 and 4% of the gap). From each method's conduction edge, 136 levels lay on average 0.53 eV higher in r²SCAN than in the RPA with G₀W₀'s edge, and 0.38 higher in HSE06 (20 and 14% of G₀W₀'s gap). DD-PBE0's and HISS's differed from the RPA's by 2 and 4% of it (root mean squares), though their gaps are 19 and 23% wider. None of those was a one-electron level, or that of a hydroxyl's own search. At 16 sites in ten oxides with other cations than In, Ga and Zn, about 50% more starts were added to r²SCAN's search for a hydroxyl at −1. Fourteen kept their energy within 0.05 eV. One came out 0.09 eV higher, and one 0.74 lower, which lowers its level by about a third of r²SCAN's gap. The following tests are of the same methods in amorphous In–Ga–Zn oxides. At 34 sites r²SCAN's search was repeated with twice the effort and another seed. Of their 60 forms, 49 kept their energy within 0.05 eV. Seven came out lower, by up to 0.4 eV (about 30% of r²SCAN's gap), and four higher, by up to 0.75. Forms in five compositions were relaxed again in cells eight times as large, in r²SCAN at the lower cutoff and with no new search. Some bare vacancies then gave their electrons to the band, and fell by 0.4 to 1.5 eV (30% of r²SCAN's gap or more), so the small cell can hold forms that a film wouldn't. They were all three neutral ones whose filled level lay within 0.3 eV of the conduction edge, three of 13 from there to 0.7, and seven of nine at +1 within 0.6, but none of 13 deeper forms. With electrons kept at the defect, 39 levels moved by 0.05 eV (root mean square; 4% of that gap), and 81 formation energies by 0.06, but 20 others, in which more than five atoms move over 0.5 Å, by 0.18 (15%). Those tests were made before the hydroxyl was searched at −1. With about twice the starts its energy stayed within 0.05 eV at 17 of 24 sites, fell at six, by up to 0.3 eV (about 25% of r²SCAN's gap), and rose at one, by 0.4. A site then also starts from the whole cell's other minima, which lowered about one in eight, by a median of 0.3 eV and up to 1.2. Others may be missed by as much. In cells eight times as large, 20 forms with two electrons trapped beside one H were relaxed again too. Five of the nine whose filled level lay over r²SCAN's conduction edge or within 0.3 eV of it gave them to the band, but none of 11 deeper ones. With their electrons kept, their levels moved by 0.05 eV (root mean square; 3% of r²SCAN's gap). With the hydroxyl, 13 r²SCAN levels differed in VASP by 0.02 eV (2% of the gap), and 11 lay on average 0.57 eV over the RPA's, HSE06's 0.36 over, DD-PBE0's 0.04 under and HISS's 0.06 over (19, 12, 1 and 2% of G₀W₀'s gap). The correction for images puts its whole charge at the H, which by a model of two point charges lowers its level by about 0.02 eV.", "lab_check": "Nothing that this method gives for defects in this film has been checked against measurements. Against six measured amorphous oxides with Sn or Mg, HSE06's gaps were on average 31% too narrow, and HISS's and DD-PBE0's 12 and 15% off (root mean squares). What follows is of the same method in oxides of In, Ga and Zn alone. We found no measured thermodynamic level or formation energy of this defect in an amorphous film, so those and their trends with composition are unchecked. r²SCAN and HSE06 make H a shallow donor in crystalline ZnO, In₂O₃ and β-Ga₂O₃, as H or muonium is observed to be, while DD-PBE0 and HISS put its (+1/−1) level 0.3 eV under β-Ga₂O₃'s conduction edge. In dense amorphous InGaZnO₄ each method makes the lowest H⁺ stabler than the lowest H⁻ up to the conduction edge, in all eight cells, and in HSE06 no neutral atom was stable at any of 58 sites, as measured carriers and muons imply. A hydroxyl beside two trapped electrons, which was searched after that check, is stabler than the cell's lowest H⁺ at the edge in one of them in DD-PBE0 and HISS, and in none in r²SCAN or HSE06. With no bar set, H⁻'s filled level there (at the 50 or so sites where it stood out from the valence band) was on average 27% shallower in HSE06 than a measured state that grows with H but may be OH's, and 3 to 6% deeper in HISS and DD-PBE0. Five of hydrogen's harmonic wavenumbers in crystalline ZnO and In₂O₃ were 5.3% from measured ones in r²SCAN (root mean square, with the stretches' anharmonicity taken out), which just misses our bar of 5%. HSE06's gap of amorphous InGaZnO₄ is 21% under measured ones, and DD-PBE0's and HISS's are 8 to 9% over.", "cell": {"atoms": "In33 Al11 Zn22 O88", "side_Å": 12.48, "film's_density_g/cm³": 5.88}, "site": "cell 1, site 124, an O that was chosen at random, apart from its cell's others", "cell's_gap_eV": {"r²SCAN": 1.4, "HSE06": 2.49, "DD-PBE0": 3.41, "HISS": 3.39, "HSE06, relaxed": 2.54}, "calculated_static_permittivity_in_the_correction": 13.8, "charges": [{"charge": "+1", "starting_structures": "54, of which 10 went to another place or bonding", "hydrogen_is": "a hydroxyl", "hydrogen": [{"nearest_O_Å": 1.019, "next_O_Å": 1.57, "between_those_O_Å": 2.58, "nearest_O's_metals": "Zn at 2.09 Å (5 O), In at 2.19 Å (5 O), In at 2.23 Å (6 O)", "Bader_charge_e": 0.61}], "from_the_chosen_site_Å": 3.83, "film's_change": {"furthest_move": "O by 0.34 Å"}, "atoms_within_3.5_Å_xyz": "H 0.00 0.00 0.00; O -0.72 -0.16 0.71; O 1.03 0.19 -1.16; Zn 0.18 1.07 2.15; In -2.32 0.66 -0.62; O 1.85 1.20 1.16; Al 0.18 -0.84 -2.37; In -0.57 -2.34 0.80; In 2.59 -0.67 0.09; O -0.45 -2.29 -1.34; O -1.63 -0.32 -2.36; O -1.26 2.45 -0.94; O 1.54 -2.26 1.02; In 1.85 2.28 -0.63; Zn -0.27 2.10 -2.62", "H's_wavenumbers_cm⁻¹": [2672, 1252, 1225], "formation_energy_eV": {"r²SCAN": -1.05, "HSE06": -0.89, "DD-PBE0": -0.5, "HISS": -0.53, "HSE06, relaxed": -0.86}, "of_which_the_images'_correction_in_r²SCAN_eV": 0.11, "to_add_for_a_free_energy_eV": {"for its H, against 0.05 bar of H₂": {"100 °C": 0.44, "250 °C": 0.57}}}, {"charge": "0", "searched_without": "any start from the hydroxyl beside trapped electrons, which with one electron may be a form too, and the lowest", "starting_structures": "2, of which 2 gave electrons to the conduction band", "no_form": "r²SCAN found none here, and the hybrids weren't tried."}, {"charge": "−1", "searched_as": "H⁻ on metal", "starting_structures": "45, of which 5 went to another place or bonding and 8 gave electrons to the conduction band", "hydrogen_is": "H on metal", "hydrogen": [{"nearest_O_Å": 2.282, "its_metals": "In at 1.79 Å (5 O), Zn at 1.86 Å (4 O)", "Bader_charge_e": -0.44}], "from_the_chosen_site_Å": 2.01, "film's_change": {"furthest_move": "O by 1.10 Å", "move_over_0.5_Å": "2 O", "bonds_broken": "2 In–O", "bonds_made": "2 In–O"}, "atoms_within_3.5_Å_xyz": "H 0.00 0.00 0.00; In -1.16 1.33 0.29; Zn 1.52 -0.67 0.84; O 0.54 -2.22 0.03; O 0.09 2.25 -1.33; In -1.47 -2.12 -0.57; O 2.37 1.28 0.36; O -2.68 -0.50 0.02; O 1.15 0.05 2.65; O -1.86 0.88 2.24; In 2.05 1.54 -1.73; O 0.07 3.03 1.29; O 2.83 -0.39 -1.87", "H's_wavenumbers_cm⁻¹": [1670, 766, 629], "highest_filled_Kohn–Sham_level_with_over_8%_on_H,_where_near_or_over_the_valence_edge_eV": {"r²SCAN": -1.02, "HSE06": -1.95, "DD-PBE0": -2.85, "HISS": -2.76, "HSE06, relaxed": -2.03}, "formation_energy_eV": {"r²SCAN": 1.16, "HSE06": 1.01, "DD-PBE0": 0.6, "HISS": 0.6, "HSE06, relaxed": 0.99}, "of_which_the_images'_correction_in_r²SCAN_eV": 0.1, "to_add_for_a_free_energy_eV": {"for its H, against 0.05 bar of H₂": {"100 °C": 0.3}}}, {"charge": "−1", "searched_as": "a hydroxyl beside two trapped electrons", "starting_structures": "95, of which 65 gave electrons to the conduction band, 8 went to another place or bonding and 5 trapped their charge elsewhere in the film", "hydrogen_is": "a hydroxyl", "hydrogen": [{"nearest_O_Å": 0.968, "next_O_Å": 2.25, "between_those_O_Å": 3.12, "nearest_O's_metals": "Zn at 2.07 Å (4 O), In at 2.21 Å (6 O), In at 2.30 Å (6 O)", "Bader_charge_e": 0.55}], "trapped_electrons": {"of_the_highest_filled_level": "Zn with 3 O has 20% (and gains 0.48 e), In with 4 O has 19% (and gains 0.59 e)", "closest_of_those_metals": "Zn–In at 2.56 Å, against 3.32 in the perfect film"}, "from_the_chosen_site_Å": 2.92, "film's_change": {"furthest_move": "O by 1.61 Å", "move_over_0.5_Å": "3 O and 2 Zn", "bonds_broken": "1 In–O and 2 Zn–O", "bonds_made": "1 In–O and 1 Zn–O"}, "atoms_within_3.5_Å_xyz": "H 0.00 0.00 0.00; O 0.53 -0.26 -0.77; Zn 0.07 1.59 1.54; O -1.82 1.03 0.83; O 1.02 -0.38 1.99; Zn 1.25 1.54 -1.51; In -0.59 -2.07 -1.34; In 2.34 -1.06 0.40; O 1.39 2.20 0.28; In -1.81 1.73 -1.20; O -1.65 -2.20 0.48; O -2.13 -0.31 -1.98; O 0.91 -2.84 0.21; Zn -2.68 -0.79 1.34; In -0.18 -2.37 2.02; O -0.31 1.89 -2.62", "H's_wavenumbers_cm⁻¹": [3675, 933, 656], "trapped_electrons'_Kohn–Sham_level_eV": {"r²SCAN": -0.37, "HSE06": -0.97, "DD-PBE0": -1.8, "HISS": -1.49, "HSE06, relaxed": -1.11}, "formation_energy_eV": {"r²SCAN": 1.1, "HSE06": 0.86, "DD-PBE0": 0.48, "HISS": 0.59, "HSE06, relaxed": 0.82}, "of_which_the_images'_correction_in_r²SCAN_eV": 0.07, "to_add_for_a_free_energy_eV": {"for its H, against 0.05 bar of H₂": {"100 °C": 0.44}}, "relaxed_at_+1,_in_r²SCAN_at_the_lower_cutoff": {"over_the_form_given_at_+1_eV": 1.56, "film's_furthest_atom_from_its_first_place_Å": 1.46}}], "level_(+1/−1)_from_the_conduction_edge_eV": {"r²SCAN": 1.08, "HSE06": 0.88, "DD-PBE0": 0.49, "HISS": 0.56, "HSE06, relaxed": 0.84}, "that_level_with_each_form_at_−1_eV": {"searched as H⁻ on metal": {"r²SCAN": 1.11, "HSE06": 0.95, "DD-PBE0": 0.55, "HISS": 0.56, "HSE06, relaxed": 0.92}, "searched as a hydroxyl beside two trapped electrons": {"r²SCAN": 1.08, "HSE06": 0.88, "DD-PBE0": 0.49, "HISS": 0.56, "HSE06, relaxed": 0.84}}, "stable_charge_at_the_conduction_edge,_before_any_hop": {"r²SCAN": "+1", "HSE06": "+1", "DD-PBE0": "+1", "HISS": "+1", "HSE06, relaxed": "+1"}, "those_methods_agree_on_it": true, "notes": ["At charge +1, it settled outside the places or the bonding that were searched, and the values are for where it went.", "In the first form at −1, the film doesn't go back once the defect is undone, but in r²SCAN stays 0.28 eV over where it began.", "In the second form at −1, the film doesn't go back once the defect is undone, but in r²SCAN stays 0.40 eV over where it began."], "note_on_the_runs": "A run of rough relaxations has up to four, with the time of all and the steps of the longest.", "run_times": ["rough r²SCAN relaxations of a search, in our DFT code, 58 runs (154 to 155 atoms): 59 to 1,538 s each on 4 vCPUs (AMD EPYC, AMD EPYC 9755, Intel Xeon).", "relaxations with a learned potential, and not DFT, 2 runs (155 atoms): 7 to 8 s each on one shared H100.", "r²SCAN relaxation and single point, in our DFT code, 6 runs (154 to 155 atoms): 171 to 484 s each on 8 vCPUs (AMD EPYC, AMD EPYC 9755, Intel Xeon).", "single points in HSE06, DD-PBE0, HISS, with the search for lower states, in our DFT code, 4 runs (154 to 155 atoms): 35 to 70 s each on one H100.", "HSE06 relaxation and single point, in our DFT code, 4 runs (154 to 155 atoms): 21 to 23 s each on one H100.", "r²SCAN force constants by finite differences, in our DFT code, 3 runs (155 atoms): 292 to 509 s each on 8 vCPUs (AMD EPYC 9755).", "the molecule H₂ in each method, in our DFT code (2 atoms): 158 s on 8 vCPUs (AMD EPYC).", "single points in r²SCAN, HSE06, DD-PBE0, HISS, with the search for lower states, in our DFT code (154 atoms): 97 s on one H100.", "single points in HSE06, with the search for lower states, in our DFT code (154 atoms): 32 s on one H100."]}